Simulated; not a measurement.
{"formula": "K2WCl4F2", "space_group": "C2/m", "property": "altermagnetism and spin splitting", "method": {"name": "r²SCAN+U+rVV10 (U = 3 eV on W)", "program": "dft", "known_error": "Its classing of a given order agreed with a second analysis for all 137 antiferromagnets in our tests, so it is as sure as the calculated order and structure."}, "notes": ["The values leave out spin–orbit coupling.", "The remaining notes are on the crystal's structure and ground state.", "The magnetic orders were compared without spin–orbit coupling, which is strong on W, and can change which is lowest.", "r²SCAN+U+rVV10 can choose the wrong magnetic order, or give one to a crystal that really has none."], "caution": "The crystal's structure or ground state is in some doubt; see the notes after the results.", "values": {"is_altermagnet": false, "largest_spin_moment_within_a_sphere_μB": 0.87}, "structure": {"cell": {"a": 10.83, "b": 6.92, "c": 5.423, "beta": 101.07}, "sites": [["K", "4i", 0.3334, 0, 0.6814], ["W", "2a", 0, 0, 0], ["Cl", "8j", 0.1005, 0.2491, 0.7981], ["F", "4i", 0.1432, 0, 0.2773]], "relaxed_in": "r²SCAN+U+rVV10 (U = 3 eV on W)", "starting_structure": "a calculated one from the Alexandria database"}, "ground_state": {"method": "r²SCAN+U+rVV10", "program": "dft", "energy_above_hull_meV_per_atom": 0, "magnetic_order": "antiferromagnetic"}, "notes_on_the_results": {"notes": ["In the calculated order, spins are opposed in all of the W–W pairs at 5.42 Å and in half at 6.43 Å. The real crystal's pattern can be another.", "It isn't an altermagnet, since a translation takes one spin's atoms to the other's, which makes the two spins' bands the same at every k-point. None of the orders that were searched is one.", "The remaining notes are on the crystal's structure and ground state.", "The gap in r²SCAN+U+rVV10 may be too narrow, but a U on Mo or W can also open a gap in a crystal that is really a metal."]}}